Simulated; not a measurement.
{"material": "HfPt₃ on GaAs(110)", "family": "metallic compounds on III–V and II–VI semiconductors", "design": {"semiconductor": "GaAs", "face": "(110)", "contact": "HfPt3"}, "name": "HfPt₃ on GaAs(110)", "semiconductor": "GaAs", "semiconductor_face": "(110)", "contact": "HfPt3", "contact_structure": "relaxed from COD 1523507", "contact_space_group": "P6_3/mmc", "spin": "none, so any magnetic order is left out", "terminating_element": null, "segregated_element": null, "method": "Periodic cells of alternating semiconductor and contact, each with two interfaces and its own orientation of the contact, which takes the strain. The learned potential PET-MAD chose each cell's endings and arrangement. Our DFT code then relaxed all but the semiconductor's middle in r²SCAN (PAW, 480 eV). A barrier joins r²SCAN's Fermi level to the bulk's HSE06 band edges through the electrostatic potential in that middle, with spin–orbit coupling in the valence edge. It and the interface energy are means of the cell's two interfaces. The interface energy is against the bulk semiconductor and the strained contact, whose strain energy is the learned potential's, at the chemical potentials given, which are in the middle of any range that is left free, and against the pure element for any added atoms. That with no reservoir has each cell at the potentials that favour it least, of those that the two crystals allow. A relaxation has settled once its forces are under 0.12 eV/Å and the next step promises under 0.03 eV, or once they are under 0.35 eV/Å and two steps have gained under 0.03 eV.", "check_against_measurements": {"summary": "This method failed its comparison with measurements on such contacts. Against 47 published barriers of cleanly laid contacts on III–V crystals, nearly all pure metals and two on an antimony-covered face, it was 0.30 eV off (root mean square), and 0.19 eV too low on average. The difference between two contacts on one crystal was 0.22 eV off, which is worse than the 0.17 eV of predicting none, though the difference between two semiconductors under one metal did beat that. These compounds, the ordered alloys and interface energies are unchecked. So these values are this method's, and aren't known to be a real contact's.", "properties": {}}, "notes": ["arsenic's chemical potential is against its layers as r²SCAN relaxed them, which lie much further apart than in grey arsenic", "every interface is clean and at 0 K; the search lets the outer 3 to 4 Å of each crystal mix, which for a reactive metal can take up most or all of the contact, as that may be only 11 Å thick", "the search is short and can miss the lowest arrangement, and the barriers have no image lowering or band bending", "the k-mesh is shifted to leave out the zone's centre, so states at a band's very edge aren't sampled; a negative barrier means that the Fermi level lies in the band, and its size is rough", "VASP supplied the band edges' small steps from the k-mesh to the true extrema, and the spin–orbit shift"], "caution": "Some of these results are doubtful; see the notes after them.", "electron_barrier_eV": 0.52, "hole_barrier_eV": 0.71, "hse06_band_gap_eV": 1.23, "interface_energy_J_per_m2": 1.13, "interface_energy_with_no_reservoir_J_per_m2": 1.37, "values_are": "means over the cells", "cells_without_a_result": 0, "barrier_standard_error_eV": 0.1, "barrier_standard_error_is": "from the 0.14 eV by which such a contact's cells usually scatter", "chemical_potentials_against_the_elements_eV": {"Ga": -0.45, "As": -0.45, "Hf": -2.3, "Pt": -0.77}, "cells": [{"contact_face": "(0001)", "contact_strains_percent": [2.1, 0.1], "area_angstrom2": 113.7, "formula": "As65Ga65Hf36Pt108", "electron_barrier_eV": 0.51, "hole_barrier_eV": 0.72, "interface_energy_J_per_m2": 1.18, "k_mesh": [6, 2, 1], "largest_force_eV_per_angstrom": 0.084, "relaxation_settled": true, "thickest_mixed_layer_angstrom": 0.0, "contact_atoms": 144, "contact_atoms_over_3.6_angstrom_from_the_semiconductors": 112, "structure_from_the_learned_potential": {"lattice_angstrom": [[0.0, 5.671, 0.0], [-20.049, 0.0, 0.0], [-0.045, -0.023, 46.973]], "species": ["Pt", "Pt", "Pt", "Pt", "Pt", "Pt", "Pt", "Pt", "Pt", "Pt", "Pt", "Pt", "Hf", "Hf", "Hf", "Hf", "Hf", "Hf", "Hf", "Hf", "Pt", "Pt", "Pt", "Pt", "Pt", "Pt", "Pt", "Pt", "Pt", "Pt", "Pt", "Pt", "As", "Ga", "Ga", "Ga", "As", "Ga", "Ga", "As", "As", "As", "As", "As", "As", "As", "Ga", "Ga", "Ga", "Ga", "As", "Ga", "Ga", "Ga", "Ga", "Ga", "Ga", "As", "As", "As", "As", "As", "Ga", "As", "Ga", "As", "Ga", "As", "Ga", "As", "Ga", "As", "Ga", "As", "Ga", "As", "Ga", "As", "Ga", "As", "Ga", "As", "Ga", "As", "Ga", "As", "Ga", "As", "Ga", "As", "Ga", "As", "Ga", "As", "Ga", "As", "Ga", "As", "Ga", "As", "Ga", "As", "Ga", "As", "Ga", "As", "Ga", "As", "Ga", "As", "Ga", "As", "Ga", "As", "Ga", "As", "Ga", "As", "Ga", "As", "Ga", "As", "Ga", "As", "Ga", "As", "Ga", "As", "Ga", "As", "Ga", "As", "As", "As", "As", "As", "As", "Ga", "Ga", "Ga", "Ga", "Ga", "Ga", "As", "Ga", "Ga", "Ga", "Ga", "As", "As", "As", "As", "As", "As", "As", "Ga", "Ga", "Ga", "As", "Ga", "Ga", "As", "Pt", "Pt", "Pt", "Pt", "Pt", "Pt", "Pt", "Pt", "Pt", "Pt", "Pt", "Pt", "Hf", "Hf", "Hf", "Hf", "Hf", "Hf", "Hf", "Hf", "Pt", "Pt", "Pt", "Pt", "Pt", "Pt", "Pt", "Pt", "Pt", "Pt", "Pt", "Pt", "Pt", "Pt", "Pt", "Pt", "Pt", "Pt", "Pt", "Pt", "Pt", "Pt", "Pt", "Pt", "Hf", "Hf", "Hf", "Hf", "Pt", "Pt", "Pt", "Pt", "Pt", "Pt", "Pt", "Pt", "Pt", "Pt", "Pt", "Pt", "Hf", "Hf", "Hf", "Hf", "Pt", "Pt", "Pt", "Pt", "Pt", "Pt", "Pt", "Pt", "Pt", "Pt", "Pt", "Pt", "Hf", "Hf", "Hf", "Hf", "Pt", "Pt", "Pt", "Pt", "Pt", "Pt", "Pt", "Pt", "Hf", "Hf", "Hf", "Hf", "Pt", "Pt", "Pt", "Pt", "Pt", "Pt", "Pt", "Pt", "Pt", "Pt", "Pt", "Pt", "Pt", "Pt", "Pt", "Pt", "Hf", "Hf", "Hf", "Hf"], "cartesian_positions_angstrom": [[-6.302, 3.345, -16.62], [-16.338, 3.395, -16.61], [-11.335, 0.51, -16.608], [-3.814, 4.742, -16.618], [-8.828, 1.827, -16.612], [-18.872, 2.014, -16.614], [-18.858, 4.898, -16.611], [-3.844, 1.928, -16.605], [-13.846, 1.981, -16.592], [-1.286, 0.52, -16.605], [-8.87, 4.726, -16.577], [-13.874, 4.768, -16.563], [-11.344, 3.327, -16.529], [-16.384, 0.564, -16.511], [-1.323, 3.373, -16.514], [-6.36, 0.481, -16.512], [-18.018, 3.558, -14.45], [-7.973, 3.216, -14.448], [-12.998, 0.51, -14.41], [-2.98, 0.483, -14.418], [-15.503, 1.956, -14.286], [-5.489, 1.908, -14.292], [-10.448, 1.855, -14.288], [-5.451, 4.747, -14.306], [-10.54, 4.752, -14.291], [-3.011, 3.272, -14.279], [-15.5, 4.813, -14.281], [-0.44, 4.906, -14.281], [-0.535, 1.987, -14.252], [-13.048, 3.266, -14.194], [-18.061, 0.788, -14.162], [-8.002, 0.382, -14.16], [-12.005, 4.453, -12.193], [-10.031, 2.929, -12.118], [-14.287, 2.582, -12.099], [-1.849, 2.755, -12.095], [-3.964, 4.455, -12.125], [-5.952, 2.917, -12.073], [-18.009, 2.262, -12.042], [-7.985, 4.502, -12.062], [-19.902, 4.129, -12.026], [-16.174, 4.137, -12.013], [-10.032, 1.497, -10.078], [-1.978, 1.396, -10.057], [-5.995, 1.499, -10.046], [-14.057, 1.366, -10.014], [-20.044, 5.609, -10.036], [-12.02, 5.727, -10.035], [-16.046, 5.583, -10.004], [-4.006, 5.733, -10.004], [-18.035, 1.301, -9.873], [-8.011, 5.789, -9.978], [-2.005, 2.813, -8.03], [-14.02, 2.821, -8.015], [-10.023, 2.844, -8.019], [-6.008, 2.858, -8.007], [-18.052, 2.856, -7.974], [-12.024, 4.258, -8.056], [-8.02, 4.274, -8.039], [-4.0, 4.258, -8.037], [-0.018, 4.232, -8.014], [-16.022, 4.212, -7.996], [-12.029, 0.0, -6.015], [-14.034, 1.418, -6.015], [-8.019, 0.0, -6.015], [-10.024, 1.418, -6.015], [-4.01, 0.0, -6.015], [-6.015, 1.418, -6.015], [0.0, 0.0, -6.015], [-2.005, 1.418, -6.015], [-16.039, 0.0, -6.015], [-18.044, 1.418, -6.015], [-10.024, 2.835, -4.01], [-12.029, 4.253, -4.01], [-6.015, 2.835, -4.01], [-8.019, 4.253, -4.01], [-2.005, 2.835, -4.01], [-4.01, 4.253, -4.01], [-18.044, 2.835, -4.01], [0.0, 4.253, -4.01], [-14.034, 2.835, -4.01], [-16.039, 4.253, -4.01], [-8.019, 0.0, -2.005], [-10.024, 1.418, -2.005], [-4.01, 0.0, -2.005], [-6.015, 1.418, -2.005], [0.0, 0.0, -2.005], [-2.005, 1.418, -2.005], [-16.039, 0.0, -2.005], [-18.044, 1.418, -2.005], [-12.029, 0.0, -2.005], [-14.034, 1.418, -2.005], [-6.015, 2.835, 0.0], [-8.019, 4.253, 0.0], [-2.005, 2.835, 0.0], [-4.01, 4.253, 0.0], [-18.044, 2.835, 0.0], [0.0, 4.253, 0.0], [-14.034, 2.835, 0.0], [-16.039, 4.253, 0.0], [-10.024, 2.835, 0.0], [-12.029, 4.253, 0.0], [-4.01, 0.0, 2.005], [-6.015, 1.418, 2.005], [0.0, 0.0, 2.005], [-2.005, 1.418, 2.005], [-16.039, 0.0, 2.005], [-18.044, 1.418, 2.005], [-12.029, 0.0, 2.005], [-14.034, 1.418, 2.005], [-8.019, 0.0, 2.005], [-10.024, 1.418, 2.005], [-2.005, 2.835, 4.01], [-4.01, 4.253, 4.01], [-18.044, 2.835, 4.01], [0.0, 4.253, 4.01], [-14.034, 2.835, 4.01], [-16.039, 4.253, 4.01], [-10.024, 2.835, 4.01], [-12.029, 4.253, 4.01], [-6.015, 2.835, 4.01], [-8.019, 4.253, 4.01], [0.0, 0.0, 6.015], [-2.005, 1.418, 6.015], [-16.039, 0.0, 6.015], [-18.044, 1.418, 6.015], [-12.029, 0.0, 6.015], [-14.034, 1.418, 6.015], [-8.019, 0.0, 6.015], [-10.024, 1.418, 6.015], [-4.01, 0.0, 6.015], [-6.015, 1.418, 6.015], [-0.016, 4.207, 7.991], [-16.02, 4.228, 8.01], [-12.036, 4.255, 8.033], [-8.019, 4.269, 8.033], [-4.016, 4.253, 8.05], [-18.036, 2.854, 7.975], [-10.03, 2.855, 8.009], [-6.017, 2.841, 8.019], [-2.019, 2.818, 8.016], [-14.032, 2.812, 8.03], [-8.024, 5.78, 9.975], [-18.049, 1.294, 9.873], [-20.038, 5.575, 9.999], [-12.03, 5.725, 10.003], [-4.016, 5.721, 10.029], [-16.039, 5.602, 10.033], [-1.979, 1.357, 10.013], [-10.04, 1.491, 10.048], [-14.056, 1.39, 10.056], [-6.005, 1.49, 10.079], [-19.909, 4.125, 12.009], [-16.18, 4.122, 12.021], [-8.046, 4.492, 12.063], [-18.076, 2.253, 12.042], [-10.081, 2.909, 12.075], [-1.758, 2.582, 12.09], [-12.071, 4.451, 12.128], [-14.193, 2.736, 12.1], [-6.002, 2.921, 12.119], [-4.021, 4.438, 12.187], [-8.032, 0.364, 14.156], [-18.023, 0.777, 14.157], [-2.984, 3.253, 14.197], [-15.5, 1.966, 14.249], [-15.596, 4.886, 14.279], [-13.02, 3.251, 14.274], [-0.535, 4.796, 14.275], [-5.491, 4.732, 14.286], [-0.535, 1.936, 14.28], [-10.585, 4.728, 14.301], [-10.544, 1.887, 14.288], [-5.589, 1.836, 14.285], [-3.036, 0.494, 14.412], [-13.056, 0.465, 14.424], [-8.063, 3.2, 14.449], [-18.068, 3.544, 14.454], [-9.677, 0.458, 16.514], [-14.713, 3.353, 16.514], [-19.7, 0.545, 16.51], [-4.693, 3.305, 16.528], [-2.16, 4.75, 16.558], [-7.166, 4.708, 16.576], [-14.749, 0.5, 16.605], [-2.188, 1.963, 16.59], [-12.19, 1.909, 16.603], [-17.223, 4.879, 16.61], [-7.209, 1.808, 16.607], [-17.21, 1.992, 16.609], [-12.22, 4.721, 16.615], [-4.703, 0.49, 16.604], [-19.746, 3.376, 16.608], [-9.735, 3.324, 16.618], [-0.524, 1.929, 18.877], [-15.56, 4.759, 18.904], [-10.536, 1.891, 18.885], [-5.522, 4.735, 18.888], [-3.03, 3.364, 18.874], [-18.071, 0.539, 18.903], [-13.059, 3.322, 18.896], [-8.042, 0.447, 18.894], [-5.534, 1.909, 18.889], [-0.516, 4.78, 18.889], [-15.541, 1.931, 18.891], [-10.547, 4.74, 18.905], [-3.02, 0.516, 18.909], [-18.062, 3.368, 18.921], [-13.051, 0.489, 18.926], [-8.037, 3.302, 18.914], [-3.879, 4.732, 21.188], [-18.921, 1.916, 21.191], [-13.903, 4.73, 21.2], [-8.892, 1.874, 21.188], [-3.879, 1.938, 21.183], [-18.918, 4.79, 21.197], [-13.904, 1.937, 21.2], [-8.891, 4.749, 21.198], [-6.346, 3.319, 21.192], [-1.335, 0.514, 21.19], [-16.371, 3.345, 21.197], [-11.357, 0.49, 21.197], [-1.37, 3.348, 21.174], [-16.406, 0.512, 21.183], [-11.394, 3.321, 21.18], [-6.381, 0.485, 21.181], [-5.532, 1.904, 23.481], [-0.521, 4.76, 23.48], [-15.557, 1.925, 23.487], [-10.544, 4.739, 23.486], [-3.028, 3.332, 23.479], [-18.064, 0.514, 23.485], [-13.051, 3.332, 23.491], [-8.04, 0.485, 23.485], [-0.521, 1.926, 23.482], [-15.556, 4.76, 23.489], [-10.545, 1.904, 23.488], [-5.533, 4.739, 23.483], [-3.028, 0.499, 23.484], [-18.064, 3.348, 23.489], [-13.051, 0.499, 23.495], [-8.039, 3.318, 23.489], [-2.177, 4.73, 25.769], [-17.208, 1.914, 25.778], [-12.201, 4.731, 25.781], [-7.188, 1.873, 25.78], [-19.759, 3.343, 25.774], [-14.746, 0.512, 25.781], [-9.734, 3.317, 25.778], [-4.723, 0.489, 25.774], [-4.69, 3.32, 25.791], [-19.727, 0.51, 25.789], [-14.714, 3.346, 25.797], [-9.702, 0.483, 25.791], [-2.176, 1.937, 25.772], [-17.212, 4.789, 25.774], [-12.202, 1.938, 25.789], [-7.189, 4.749, 25.773], [-0.535, 1.928, 28.079], [-15.56, 4.776, 28.08], [-10.542, 1.907, 28.08], [-5.529, 4.738, 28.066], [-3.018, 3.321, 28.074], [-18.055, 0.535, 28.066], [-13.047, 3.36, 28.094], [-8.034, 0.444, 28.075], [-5.539, 1.89, 28.084], [-0.515, 4.757, 28.066], [-15.551, 1.926, 28.092], [-10.553, 4.732, 28.081], [-3.028, 0.487, 28.052], [-18.067, 3.365, 28.056], [-13.06, 0.513, 28.067], [-8.043, 3.299, 28.063]]}, "structure_relaxed_in_r2scan": {"lattice_angstrom": [[0.0, 5.671, 0.0], [-20.049, 0.0, 0.0], [-0.046, -0.02, 46.916]], "species": ["Pt", "Pt", "Pt", "Pt", "Pt", "Pt", "Pt", "Pt", "Pt", "Pt", "Pt", "Pt", "Hf", "Hf", "Hf", "Hf", "Hf", "Hf", "Hf", "Hf", "Pt", "Pt", "Pt", "Pt", "Pt", "Pt", "Pt", "Pt", "Pt", "Pt", "Pt", "Pt", "As", "Ga", "Ga", "Ga", "As", "Ga", "Ga", "As", "As", "As", "As", "As", "As", "As", "Ga", "Ga", "Ga", "Ga", "As", "Ga", "Ga", "Ga", "Ga", "Ga", "Ga", "As", "As", "As", "As", "As", "Ga", "As", "Ga", "As", "Ga", "As", "Ga", "As", "Ga", "As", "Ga", "As", "Ga", "As", "Ga", "As", "Ga", "As", "Ga", "As", "Ga", "As", "Ga", "As", "Ga", "As", "Ga", "As", "Ga", "As", "Ga", "As", "Ga", "As", "Ga", "As", "Ga", "As", "Ga", "As", "Ga", "As", "Ga", "As", "Ga", "As", "Ga", "As", "Ga", "As", "Ga", "As", "Ga", "As", "Ga", "As", "Ga", "As", "Ga", "As", "Ga", "As", "Ga", "As", "Ga", "As", "Ga", "As", "Ga", "As", "As", "As", "As", "As", "As", "Ga", "Ga", "Ga", "Ga", "Ga", "Ga", "As", "Ga", "Ga", "Ga", "Ga", "As", "As", "As", "As", "As", "As", "As", "Ga", "Ga", "Ga", "As", "Ga", "Ga", "As", "Pt", "Pt", "Pt", "Pt", "Pt", "Pt", "Pt", "Pt", "Pt", "Pt", "Pt", "Pt", "Hf", "Hf", "Hf", "Hf", "Hf", "Hf", "Hf", "Hf", "Pt", "Pt", "Pt", "Pt", "Pt", "Pt", "Pt", "Pt", "Pt", "Pt", "Pt", "Pt", "Pt", "Pt", "Pt", "Pt", "Pt", "Pt", "Pt", "Pt", "Pt", "Pt", "Pt", "Pt", "Hf", "Hf", "Hf", "Hf", "Pt", "Pt", "Pt", "Pt", "Pt", "Pt", "Pt", "Pt", "Pt", "Pt", "Pt", "Pt", "Hf", "Hf", "Hf", "Hf", "Pt", "Pt", "Pt", "Pt", "Pt", "Pt", "Pt", "Pt", "Pt", "Pt", "Pt", "Pt", "Hf", "Hf", "Hf", "Hf", "Pt", "Pt", "Pt", "Pt", "Pt", "Pt", "Pt", "Pt", "Hf", "Hf", "Hf", "Hf", "Pt", "Pt", "Pt", "Pt", "Pt", "Pt", "Pt", "Pt", "Pt", "Pt", "Pt", "Pt", "Pt", "Pt", "Pt", "Pt", "Hf", "Hf", "Hf", "Hf"], "cartesian_positions_angstrom": [[-6.302, 3.32, -16.619], [-16.33, 3.382, -16.582], [-11.331, 0.501, -16.582], [-3.824, 4.73, -16.582], [-8.835, 1.818, -16.584], [-18.874, 1.991, -16.584], [-18.859, 4.896, -16.566], [-3.842, 1.947, -16.592], [-13.852, 2.0, -16.559], [-1.287, 0.529, -16.565], [-8.862, 4.736, -16.575], [-13.872, 4.753, -16.53], [-11.32, 3.322, -16.504], [-16.369, 0.547, -16.474], [-1.296, 3.377, -16.486], [-6.34, 0.481, -16.496], [-18.051, 3.533, -14.438], [-7.993, 3.208, -14.444], [-13.003, 0.508, -14.381], [-3.024, 0.49, -14.375], [-15.521, 1.947, -14.276], [-5.492, 1.929, -14.303], [-10.477, 1.854, -14.282], [-5.506, 4.756, -14.334], [-10.503, 4.736, -14.312], [-3.007, 3.277, -14.286], [-15.492, 4.794, -14.254], [-0.468, 4.896, -14.248], [-0.532, 1.982, -14.255], [-13.024, 3.27, -14.158], [-18.056, 0.738, -14.147], [-8.011, 0.42, -14.157], [-11.984, 4.524, -12.206], [-10.026, 2.962, -12.131], [-14.292, 2.563, -12.106], [-1.869, 2.751, -12.09], [-3.885, 4.45, -12.087], [-5.894, 2.946, -12.079], [-18.035, 2.228, -12.034], [-7.945, 4.497, -12.05], [-19.906, 4.097, -11.996], [-16.191, 4.084, -11.982], [-10.031, 1.514, -10.086], [-1.982, 1.386, -10.054], [-5.997, 1.511, -10.051], [-14.066, 1.372, -10.008], [-20.046, 5.6, -10.04], [-12.021, 5.747, -10.024], [-16.054, 5.58, -10.016], [-4.015, 5.735, -9.986], [-18.041, 1.298, -9.855], [-8.012, 5.8, -9.986], [-2.004, 2.811, -8.043], [-14.03, 2.829, -8.02], [-10.026, 2.849, -8.027], [-6.007, 2.861, -8.015], [-18.052, 2.864, -7.981], [-12.027, 4.262, -8.052], [-8.022, 4.281, -8.039], [-4.0, 4.257, -8.026], [-0.021, 4.236, -8.007], [-16.025, 4.224, -7.994], [-12.029, 0.0, -6.015], [-14.034, 1.418, -6.015], [-8.019, 0.0, -6.015], [-10.024, 1.418, -6.015], [-4.01, 0.0, -6.015], [-6.015, 1.418, -6.015], [0.0, 0.0, -6.015], [-2.005, 1.418, -6.015], [-16.039, 0.0, -6.015], [-18.044, 1.418, -6.015], [-10.024, 2.835, -4.01], [-12.029, 4.253, -4.01], [-6.015, 2.835, -4.01], [-8.019, 4.253, -4.01], [-2.005, 2.835, -4.01], [-4.01, 4.253, -4.01], [-18.044, 2.835, -4.01], [0.0, 4.253, -4.01], [-14.034, 2.835, -4.01], [-16.039, 4.253, -4.01], [-8.019, 0.0, -2.005], [-10.024, 1.418, -2.005], [-4.01, 0.0, -2.005], [-6.015, 1.418, -2.005], [0.0, 0.0, -2.005], [-2.005, 1.418, -2.005], [-16.039, 0.0, -2.005], [-18.044, 1.418, -2.005], [-12.029, 0.0, -2.005], [-14.034, 1.418, -2.005], [-6.015, 2.835, 0.0], [-8.019, 4.253, 0.0], [-2.005, 2.835, 0.0], [-4.01, 4.253, 0.0], [-18.044, 2.835, 0.0], [0.0, 4.253, 0.0], [-14.034, 2.835, 0.0], [-16.039, 4.253, 0.0], [-10.024, 2.835, 0.0], [-12.029, 4.253, 0.0], [-4.01, 0.0, 2.005], [-6.015, 1.418, 2.005], [0.0, 0.0, 2.005], [-2.005, 1.418, 2.005], [-16.039, 0.0, 2.005], [-18.044, 1.418, 2.005], [-12.029, 0.0, 2.005], [-14.034, 1.418, 2.005], [-8.019, 0.0, 2.005], [-10.024, 1.418, 2.005], [-2.005, 2.835, 4.01], [-4.01, 4.253, 4.01], [-18.044, 2.835, 4.01], [0.0, 4.253, 4.01], [-14.034, 2.835, 4.01], [-16.039, 4.253, 4.01], [-10.024, 2.835, 4.01], [-12.029, 4.253, 4.01], [-6.015, 2.835, 4.01], [-8.019, 4.253, 4.01], [0.0, 0.0, 6.015], [-2.005, 1.418, 6.015], [-16.039, 0.0, 6.015], [-18.044, 1.418, 6.015], [-12.029, 0.0, 6.015], [-14.034, 1.418, 6.015], [-8.019, 0.0, 6.015], [-10.024, 1.418, 6.015], [-4.01, 0.0, 6.015], [-6.015, 1.418, 6.015], [-0.013, 4.222, 7.996], [-16.017, 4.234, 8.009], [-12.038, 4.255, 8.029], [-8.017, 4.28, 8.042], [-4.011, 4.26, 8.055], [-18.035, 2.86, 7.985], [-10.031, 2.857, 8.02], [-6.012, 2.846, 8.031], [-2.008, 2.825, 8.025], [-14.034, 2.807, 8.047], [-8.025, 5.793, 9.995], [-18.044, 1.293, 9.863], [-20.031, 5.573, 10.024], [-12.022, 5.727, 9.996], [-4.017, 5.74, 10.031], [-16.04, 5.594, 10.046], [-1.97, 1.366, 10.015], [-10.04, 1.505, 10.06], [-14.055, 1.381, 10.061], [-6.006, 1.509, 10.094], [-19.894, 4.076, 11.993], [-16.18, 4.093, 12.006], [-8.089, 4.488, 12.063], [-18.047, 2.22, 12.045], [-10.143, 2.937, 12.093], [-1.747, 2.556, 12.116], [-12.153, 4.442, 12.101], [-14.173, 2.739, 12.104], [-6.007, 2.953, 12.145], [-4.048, 4.516, 12.218], [-8.023, 0.404, 14.172], [-18.028, 0.726, 14.16], [-3.011, 3.256, 14.172], [-15.502, 1.966, 14.271], [-15.568, 4.881, 14.263], [-13.027, 3.262, 14.3], [-0.542, 4.779, 14.269], [-5.532, 4.721, 14.329], [-0.515, 1.932, 14.29], [-10.528, 4.741, 14.352], [-10.542, 1.916, 14.319], [-5.559, 1.84, 14.296], [-3.032, 0.494, 14.399], [-13.011, 0.476, 14.392], [-8.042, 3.194, 14.46], [-18.032, 3.518, 14.456], [-9.695, 0.464, 16.514], [-14.739, 3.361, 16.502], [-19.715, 0.532, 16.49], [-4.714, 3.306, 16.521], [-2.162, 4.737, 16.549], [-7.172, 4.72, 16.593], [-14.748, 0.512, 16.584], [-2.183, 1.984, 16.577], [-12.193, 1.931, 16.61], [-17.225, 4.88, 16.585], [-7.2, 1.803, 16.602], [-17.209, 1.974, 16.602], [-12.211, 4.714, 16.6], [-4.704, 0.486, 16.6], [-19.752, 3.366, 16.601], [-9.732, 3.303, 16.638], [-0.526, 1.928, 18.865], [-15.569, 4.765, 18.881], [-10.548, 1.895, 18.89], [-5.519, 4.737, 18.88], [-3.029, 3.36, 18.859], [-18.076, 0.534, 18.884], [-13.063, 3.333, 18.885], [-8.044, 0.452, 18.886], [-5.538, 1.909, 18.876], [-0.521, 4.778, 18.874], [-15.545, 1.934, 18.874], [-10.551, 4.742, 18.893], [-3.017, 0.513, 18.904], [-18.063, 3.369, 18.911], [-13.057, 0.492, 18.918], [-8.04, 3.302, 18.916], [-3.875, 4.726, 21.174], [-18.924, 1.909, 21.176], [-13.908, 4.727, 21.181], [-8.897, 1.864, 21.177], [-3.879, 1.952, 21.163], [-18.918, 4.802, 21.18], [-13.909, 1.953, 21.182], [-8.892, 4.759, 21.186], [-6.333, 3.325, 21.177], [-1.324, 0.513, 21.175], [-16.366, 3.345, 21.177], [-11.351, 0.489, 21.186], [-1.347, 3.347, 21.162], [-16.391, 0.512, 21.167], [-11.383, 3.326, 21.172], [-6.363, 0.488, 21.17], [-5.532, 1.909, 23.465], [-0.523, 4.762, 23.469], [-15.558, 1.926, 23.471], [-10.548, 4.743, 23.476], [-3.026, 3.335, 23.462], [-18.064, 0.516, 23.471], [-13.055, 3.334, 23.479], [-8.04, 0.489, 23.47], [-0.523, 1.927, 23.47], [-15.557, 4.762, 23.472], [-10.548, 1.909, 23.476], [-5.532, 4.744, 23.465], [-3.025, 0.502, 23.468], [-18.064, 3.35, 23.471], [-13.055, 0.501, 23.474], [-8.04, 3.319, 23.471], [-2.172, 4.726, 25.76], [-17.205, 1.907, 25.765], [-12.205, 4.725, 25.767], [-7.183, 1.862, 25.764], [-19.763, 3.344, 25.764], [-14.756, 0.512, 25.766], [-9.747, 3.324, 25.764], [-4.73, 0.488, 25.755], [-4.698, 3.325, 25.767], [-19.739, 0.511, 25.772], [-14.733, 3.346, 25.778], [-9.717, 0.487, 25.769], [-2.171, 1.952, 25.758], [-17.21, 4.802, 25.76], [-12.201, 1.951, 25.778], [-7.188, 4.758, 25.754], [-0.536, 1.932, 28.064], [-15.56, 4.776, 28.065], [-10.543, 1.907, 28.062], [-5.53, 4.74, 28.045], [-3.018, 3.331, 28.054], [-18.054, 0.532, 28.054], [-13.051, 3.358, 28.079], [-8.036, 0.449, 28.052], [-5.533, 1.893, 28.049], [-0.512, 4.763, 28.057], [-15.555, 1.926, 28.073], [-10.562, 4.734, 28.058], [-3.024, 0.49, 28.022], [-18.066, 3.367, 28.028], [-13.064, 0.51, 28.035], [-8.041, 3.3, 28.024]]}}, {"contact_face": "(10-11)", "contact_strains_percent": [0.1, -4.3], "area_angstrom2": 113.7, "formula": "As65Ga66Hf25Pt83", "electron_barrier_eV": 0.53, "hole_barrier_eV": 0.7, "interface_energy_J_per_m2": 1.09, "rough_electron_barriers_at_the_semiconductors_upper_and_lower_faces_from_the_field_in_its_middle_eV": [0.65, 0.41], "k_mesh": [6, 2, 1], "largest_force_eV_per_angstrom": 0.08, "relaxation_settled": true, "thickest_mixed_layer_angstrom": 2.3, "contact_atoms": 108, "contact_atoms_over_3.6_angstrom_from_the_semiconductors": 68, "structure_from_the_learned_potential": {"lattice_angstrom": [[0.0, 5.671, 0.0], [-20.049, 0.0, 0.0], [4.461, 0.095, 41.416]], "species": ["Hf", "Hf", "Pt", "Pt", "Hf", "Pt", "Pt", "Hf", "Pt", "Pt", "Pt", "Pt", "Pt", "Hf", "Pt", "Hf", "Ga", "Pt", "Pt", "Hf", "Pt", "Hf", "Pt", "Pt", "Pt", "Pt", "Pt", "Pt", "Pt", "Pt", "Pt", "Ga", "Ga", "As", "Pt", "Ga", "As", "As", "Ga", "As", "Ga", "As", "As", "As", "As", "As", "Ga", "Ga", "Ga", "As", "Ga", "Ga", "Ga", "Ga", "Ga", "Ga", "Ga", "As", "As", "As", "As", "As", "Ga", "As", "Ga", "As", "Ga", "As", "Ga", "As", "Ga", "As", "Ga", "As", "Ga", "As", "Ga", "As", "Ga", "As", "Ga", "As", "Ga", "As", "Ga", "As", "Ga", "As", "Ga", "As", "Ga", "As", "Ga", "As", "Ga", "As", "Ga", "As", "Ga", "As", "Ga", "As", "Ga", "As", "Ga", "As", "Ga", "As", "Ga", "As", "Ga", "As", "Ga", "As", "Ga", "As", "Ga", "As", "Ga", "As", "Ga", "As", "Ga", "As", "Ga", "As", "Ga", "As", "Ga", "As", "Ga", "As", "As", "As", "As", "As", "As", "Ga", "Ga", "Ga", "Ga", "Ga", "Ga", "Ga", "Ga", "Ga", "Ga", "As", "As", "As", "As", "As", "As", "As", "Ga", "Ga", "Ga", "As", "As", "Ga", "As", "Pt", "Pt", "Pt", "Pt", "Pt", "Pt", "Pt", "Ga", "Hf", "Pt", "Pt", "Pt", "Pt", "Pt", "Hf", "Pt", "Hf", "Pt", "Pt", "Hf", "Pt", "Hf", "Pt", "Pt", "Pt", "Pt", "Pt", "Pt", "Hf", "Hf", "Pt", "Pt", "Pt", "Pt", "Pt", "Pt", "Pt", "Pt", "Pt", "Pt", "Hf", "Hf", "Pt", "Pt", "Pt", "Pt", "Pt", "Pt", "Hf", "Hf", "Pt", "Pt", "Pt", "Pt", "Hf", "Hf", "Pt", "Pt", "Hf", "Hf", "Pt", "Pt", "Pt", "Pt", "Pt", "Pt", "Pt", "Pt", "Pt", "Pt", "Pt", "Pt", "Hf", "Hf", "Pt", "Pt", "Pt", "Pt"], "cartesian_positions_angstrom": [[-10.892, 4.988, -16.908], [-0.858, 1.979, -16.678], [-0.872, 4.838, -16.764], [-10.826, 2.131, -16.799], [-8.134, 1.899, -16.48], [-3.219, 3.405, -16.4], [-3.199, 0.536, -16.391], [-18.21, 4.895, -16.316], [-13.165, 3.517, -16.42], [-13.14, 0.707, -16.417], [-8.272, 4.788, -16.446], [-18.211, 2.007, -16.333], [-15.474, 4.952, -16.082], [-15.513, 2.094, -15.978], [-5.519, 1.931, -15.952], [-5.587, 4.779, -15.919], [-9.755, 3.547, -14.786], [-19.798, 3.371, -14.558], [-2.164, 1.97, -14.215], [-12.04, 2.092, -14.284], [-11.931, 4.987, -14.272], [-2.07, 4.822, -14.181], [-17.091, 3.49, -14.148], [-19.808, 0.585, -14.159], [-17.089, 0.675, -14.141], [-7.315, 0.472, -14.144], [-7.299, 3.308, -14.099], [-14.349, 3.613, -13.915], [-14.305, 0.687, -13.847], [-4.522, 3.289, -13.825], [-4.461, 0.529, -13.813], [-9.783, 0.458, -13.575], [-18.504, 2.169, -12.551], [-15.926, 4.955, -12.48], [-9.78, 2.647, -12.448], [-6.09, 1.913, -12.404], [-19.94, 4.457, -12.147], [-8.228, 4.648, -12.198], [-1.823, 2.873, -11.975], [-3.731, 4.68, -12.001], [-13.887, 2.245, -11.959], [-11.87, 3.91, -12.004], [-9.952, 1.466, -10.197], [-18.055, 1.483, -10.152], [-2.001, 1.468, -9.983], [-6.049, 1.482, -10.007], [-16.117, 5.649, -10.034], [-11.868, 5.58, -10.037], [-20.025, 5.72, -10.008], [-14.0, 1.235, -9.844], [-7.987, 5.686, -9.948], [-4.071, 5.772, -9.874], [-10.022, 2.752, -8.07], [-18.065, 2.817, -8.049], [-14.015, 2.852, -7.988], [-1.976, 2.864, -7.984], [-6.031, 2.89, -7.986], [-16.062, 4.216, -8.051], [-20.036, 4.269, -8.033], [-11.987, 4.212, -8.015], [-8.053, 4.228, -8.009], [-3.997, 4.25, -7.987], [-12.029, 0.0, -6.015], [-14.034, 1.418, -6.015], [-8.019, 0.0, -6.015], [-10.024, 1.418, -6.015], [-4.01, 0.0, -6.015], [-6.015, 1.418, -6.015], [0.0, 0.0, -6.015], [-2.005, 1.418, -6.015], [-16.039, 0.0, -6.015], [-18.044, 1.418, -6.015], [-10.024, 2.835, -4.01], [-12.029, 4.253, -4.01], [-6.015, 2.835, -4.01], [-8.019, 4.253, -4.01], [-2.005, 2.835, -4.01], [-4.01, 4.253, -4.01], [-18.044, 2.835, -4.01], [0.0, 4.253, -4.01], [-14.034, 2.835, -4.01], [-16.039, 4.253, -4.01], [-8.019, 0.0, -2.005], [-10.024, 1.418, -2.005], [-4.01, 0.0, -2.005], [-6.015, 1.418, -2.005], [0.0, 0.0, -2.005], [-2.005, 1.418, -2.005], [-16.039, 0.0, -2.005], [-18.044, 1.418, -2.005], [-12.029, 0.0, -2.005], [-14.034, 1.418, -2.005], [-6.015, 2.835, 0.0], [-8.019, 4.253, 0.0], [-2.005, 2.835, 0.0], [-4.01, 4.253, 0.0], [-18.044, 2.835, 0.0], [0.0, 4.253, 0.0], [-14.034, 2.835, 0.0], [-16.039, 4.253, 0.0], [-10.024, 2.835, 0.0], [-12.029, 4.253, 0.0], [-4.01, 0.0, 2.005], [-6.015, 1.418, 2.005], [0.0, 0.0, 2.005], [-2.005, 1.418, 2.005], [-16.039, 0.0, 2.005], [-18.044, 1.418, 2.005], [-12.029, 0.0, 2.005], [-14.034, 1.418, 2.005], [-8.019, 0.0, 2.005], [-10.024, 1.418, 2.005], [-2.005, 2.835, 4.01], [-4.01, 4.253, 4.01], [-18.044, 2.835, 4.01], [0.0, 4.253, 4.01], [-14.034, 2.835, 4.01], [-16.039, 4.253, 4.01], [-10.024, 2.835, 4.01], [-12.029, 4.253, 4.01], [-6.015, 2.835, 4.01], [-8.019, 4.253, 4.01], [0.0, 0.0, 6.015], [-2.005, 1.418, 6.015], [-16.039, 0.0, 6.015], [-18.044, 1.418, 6.015], [-12.029, 0.0, 6.015], [-14.034, 1.418, 6.015], [-8.019, 0.0, 6.015], [-10.024, 1.418, 6.015], [-4.01, 0.0, 6.015], [-6.015, 1.418, 6.015], [-12.084, 4.23, 7.987], [-3.996, 4.236, 8.004], [-16.029, 4.294, 8.046], [-8.039, 4.203, 8.048], [-20.013, 4.25, 8.048], [-1.976, 2.841, 7.993], [-6.006, 2.837, 7.998], [-10.071, 2.83, 8.028], [-14.086, 2.807, 8.017], [-18.002, 2.852, 8.058], [-12.304, 5.801, 9.831], [-15.919, 5.82, 9.976], [-8.064, 5.635, 10.02], [-3.94, 5.622, 10.016], [-19.956, 5.694, 10.035], [-6.04, 1.33, 9.951], [-10.12, 1.316, 9.989], [-1.934, 1.418, 9.967], [-17.968, 1.467, 10.148], [-14.082, 1.74, 10.173], [-3.982, 3.95, 11.91], [-12.988, 4.853, 12.055], [-6.058, 2.429, 12.084], [-1.78, 2.613, 12.111], [-10.41, 2.107, 12.24], [-0.387, 4.763, 12.284], [-15.455, 4.939, 12.357], [-17.573, 2.114, 12.52], [-7.746, 4.993, 12.536], [-11.972, 3.444, 13.629], [-11.985, 0.665, 13.635], [-1.762, 0.702, 13.679], [-19.11, 3.519, 13.938], [-9.193, 3.552, 13.921], [-19.088, 0.66, 13.964], [-9.191, 0.71, 13.966], [-14.042, 2.07, 14.014], [-4.007, 2.213, 14.119], [-6.387, 0.814, 14.072], [-4.002, 4.995, 14.095], [-16.206, 3.493, 14.169], [-16.221, 0.702, 14.188], [-6.453, 3.625, 14.287], [-0.666, 2.142, 15.713], [-10.812, 2.115, 15.752], [-10.786, 4.946, 15.75], [-0.721, 4.91, 15.79], [-17.978, 2.114, 16.077], [-18.02, 4.935, 16.088], [-8.034, 5.009, 16.153], [-8.089, 2.148, 16.104], [-13.14, 3.544, 16.181], [-13.142, 0.686, 16.195], [-2.996, 3.527, 16.23], [-3.008, 0.72, 16.21], [-5.368, 2.144, 16.533], [-15.391, 4.945, 16.632], [-5.364, 4.985, 16.517], [-15.392, 2.114, 16.639], [-19.644, 3.519, 17.977], [-9.674, 0.703, 17.973], [-19.647, 0.729, 17.95], [-9.672, 3.567, 17.968], [-16.995, 0.686, 18.393], [-6.981, 3.56, 18.347], [-16.992, 3.532, 18.397], [-6.978, 0.734, 18.343], [-11.991, 4.964, 18.41], [-1.922, 2.124, 18.396], [-12.016, 2.132, 18.327], [-1.914, 4.965, 18.406], [-14.314, 0.681, 18.812], [-4.282, 3.542, 18.74], [-14.314, 3.561, 18.811], [-4.279, 0.739, 18.724], [-18.606, 2.105, 20.177], [-8.603, 4.986, 20.143], [-18.602, 4.943, 20.234], [-8.597, 2.151, 20.173], [-15.92, 4.946, 20.643], [-5.898, 2.141, 20.553], [-10.91, 3.56, 20.588], [-0.86, 0.694, 20.589], [-15.918, 2.113, 20.632], [-5.898, 4.977, 20.545], [-10.911, 0.736, 20.587], [-0.86, 3.523, 20.598], [-13.229, 4.971, 21.022], [-3.189, 2.121, 20.932], [-13.22, 2.137, 21.042], [-3.179, 4.957, 20.976], [-17.523, 0.657, 22.462], [-7.502, 3.578, 22.402], [-17.521, 3.518, 22.466], [-7.5, 0.784, 22.399], [-14.839, 3.531, 22.867], [-4.807, 0.723, 22.753], [-14.843, 0.702, 22.868], [-4.8, 3.545, 22.742], [-9.83, 2.17, 22.795], [-19.853, 4.917, 22.806], [-9.832, 5.009, 22.763], [-19.841, 2.081, 22.82], [-12.155, 3.562, 23.214], [-2.12, 0.628, 23.17], [-12.157, 0.768, 23.197], [-2.119, 3.498, 23.185]]}, "structure_relaxed_in_r2scan": {"lattice_angstrom": [[0.0, 5.671, 0.0], [-20.049, 0.0, 0.0], [4.468, 0.101, 41.36]], "species": ["Hf", "Hf", "Pt", "Pt", "Hf", "Pt", "Pt", "Hf", "Pt", "Pt", "Pt", "Pt", "Pt", "Hf", "Pt", "Hf", "Ga", "Pt", "Pt", "Hf", "Pt", "Hf", "Pt", "Pt", "Pt", "Pt", "Pt", "Pt", "Pt", "Pt", "Pt", "Ga", "Ga", "As", "Pt", "Ga", "As", "As", "Ga", "As", "Ga", "As", "As", "As", "As", "As", "Ga", "Ga", "Ga", "As", "Ga", "Ga", "Ga", "Ga", "Ga", "Ga", "Ga", "As", "As", "As", "As", "As", "Ga", "As", "Ga", "As", "Ga", "As", "Ga", "As", "Ga", "As", "Ga", "As", "Ga", "As", "Ga", "As", "Ga", "As", "Ga", "As", "Ga", "As", "Ga", "As", "Ga", "As", "Ga", "As", "Ga", "As", "Ga", "As", "Ga", "As", "Ga", "As", "Ga", "As", "Ga", "As", "Ga", "As", "Ga", "As", "Ga", "As", "Ga", "As", "Ga", "As", "Ga", "As", "Ga", "As", "Ga", "As", "Ga", "As", "Ga", "As", "Ga", "As", "Ga", "As", "Ga", "As", "Ga", "As", "Ga", "As", "As", "As", "As", "As", "As", "Ga", "Ga", "Ga", "Ga", "Ga", "Ga", "Ga", "Ga", "Ga", "Ga", "As", "As", "As", "As", "As", "As", "As", "Ga", "Ga", "Ga", "As", "As", "Ga", "As", "Pt", "Pt", "Pt", "Pt", "Pt", "Pt", "Pt", "Ga", "Hf", "Pt", "Pt", "Pt", "Pt", "Pt", "Hf", "Pt", "Hf", "Pt", "Pt", "Hf", "Pt", "Hf", "Pt", "Pt", "Pt", "Pt", "Pt", "Pt", "Hf", "Hf", "Pt", "Pt", "Pt", "Pt", "Pt", "Pt", "Pt", "Pt", "Pt", "Pt", "Hf", "Hf", "Pt", "Pt", "Pt", "Pt", "Pt", "Pt", "Hf", "Hf", "Pt", "Pt", "Pt", "Pt", "Hf", "Hf", "Pt", "Pt", "Hf", "Hf", "Pt", "Pt", "Pt", "Pt", "Pt", "Pt", "Pt", "Pt", "Pt", "Pt", "Pt", "Pt", "Hf", "Hf", "Pt", "Pt", "Pt", "Pt"], "cartesian_positions_angstrom": [[-10.912, 4.99, -16.888], [-0.879, 1.965, -16.643], [-0.904, 4.824, -16.77], [-10.856, 2.122, -16.825], [-8.168, 1.904, -16.435], [-3.245, 3.39, -16.378], [-3.221, 0.534, -16.369], [-18.244, 4.892, -16.288], [-13.183, 3.516, -16.416], [-13.172, 0.693, -16.413], [-8.279, 4.8, -16.439], [-18.203, 2.003, -16.301], [-15.495, 4.947, -16.039], [-15.514, 2.097, -15.938], [-5.549, 1.923, -15.924], [-5.61, 4.771, -15.89], [-9.768, 3.609, -14.76], [-19.814, 3.341, -14.526], [-2.184, 1.961, -14.193], [-11.995, 2.047, -14.318], [-11.954, 4.979, -14.234], [-2.079, 4.829, -14.187], [-17.094, 3.499, -14.159], [-19.81, 0.579, -14.138], [-17.078, 0.674, -14.13], [-7.33, 0.46, -14.116], [-7.322, 3.299, -14.109], [-14.364, 3.622, -13.906], [-14.308, 0.692, -13.842], [-4.535, 3.297, -13.824], [-4.491, 0.524, -13.822], [-9.832, 0.409, -13.39], [-18.494, 2.177, -12.555], [-15.951, 4.944, -12.479], [-9.786, 2.648, -12.452], [-6.109, 1.909, -12.421], [-19.93, 4.428, -12.092], [-8.251, 4.601, -12.132], [-1.781, 2.874, -11.968], [-3.716, 4.687, -12.017], [-13.816, 2.242, -11.96], [-11.884, 3.868, -11.956], [-9.94, 1.48, -10.18], [-18.044, 1.516, -10.149], [-2.0, 1.47, -9.982], [-6.047, 1.49, -10.012], [-16.122, 5.658, -10.042], [-11.875, 5.602, -10.049], [-20.006, 5.756, -10.009], [-14.019, 1.234, -9.847], [-7.982, 5.696, -9.943], [-4.07, 5.771, -9.886], [-10.018, 2.761, -8.072], [-18.059, 2.83, -8.046], [-14.01, 2.855, -8.0], [-1.975, 2.868, -7.995], [-6.028, 2.89, -7.994], [-16.056, 4.224, -8.049], [-20.033, 4.281, -8.036], [-11.982, 4.228, -8.015], [-8.046, 4.236, -7.999], [-3.998, 4.258, -7.989], [-12.029, 0.0, -6.015], [-14.034, 1.418, -6.015], [-8.019, 0.0, -6.015], [-10.024, 1.418, -6.015], [-4.01, 0.0, -6.015], [-6.015, 1.418, -6.015], [0.0, 0.0, -6.015], [-2.005, 1.418, -6.015], [-16.039, 0.0, -6.015], [-18.044, 1.418, -6.015], [-10.024, 2.835, -4.01], [-12.029, 4.253, -4.01], [-6.015, 2.835, -4.01], [-8.019, 4.253, -4.01], [-2.005, 2.835, -4.01], [-4.01, 4.253, -4.01], [-18.044, 2.835, -4.01], [0.0, 4.253, -4.01], [-14.034, 2.835, -4.01], [-16.039, 4.253, -4.01], [-8.019, 0.0, -2.005], [-10.024, 1.418, -2.005], [-4.01, 0.0, -2.005], [-6.015, 1.418, -2.005], [0.0, 0.0, -2.005], [-2.005, 1.418, -2.005], [-16.039, 0.0, -2.005], [-18.044, 1.418, -2.005], [-12.029, 0.0, -2.005], [-14.034, 1.418, -2.005], [-6.015, 2.835, 0.0], [-8.019, 4.253, 0.0], [-2.005, 2.835, 0.0], [-4.01, 4.253, 0.0], [-18.044, 2.835, 0.0], [0.0, 4.253, 0.0], [-14.034, 2.835, 0.0], [-16.039, 4.253, 0.0], [-10.024, 2.835, 0.0], [-12.029, 4.253, 0.0], [-4.01, 0.0, 2.005], [-6.015, 1.418, 2.005], [0.0, 0.0, 2.005], [-2.005, 1.418, 2.005], [-16.039, 0.0, 2.005], [-18.044, 1.418, 2.005], [-12.029, 0.0, 2.005], [-14.034, 1.418, 2.005], [-8.019, 0.0, 2.005], [-10.024, 1.418, 2.005], [-2.005, 2.835, 4.01], [-4.01, 4.253, 4.01], [-18.044, 2.835, 4.01], [0.0, 4.253, 4.01], [-14.034, 2.835, 4.01], [-16.039, 4.253, 4.01], [-10.024, 2.835, 4.01], [-12.029, 4.253, 4.01], [-6.015, 2.835, 4.01], [-8.019, 4.253, 4.01], [0.0, 0.0, 6.015], [-2.005, 1.418, 6.015], [-16.039, 0.0, 6.015], [-18.044, 1.418, 6.015], [-12.029, 0.0, 6.015], [-14.034, 1.418, 6.015], [-8.019, 0.0, 6.015], [-10.024, 1.418, 6.015], [-4.01, 0.0, 6.015], [-6.015, 1.418, 6.015], [-12.084, 4.234, 7.988], [-3.992, 4.239, 7.997], [-16.03, 4.294, 8.034], [-8.042, 4.209, 8.049], [-20.004, 4.253, 8.052], [-1.965, 2.841, 8.005], [-6.007, 2.848, 8.01], [-10.071, 2.83, 8.035], [-14.09, 2.81, 8.01], [-17.998, 2.846, 8.06], [-12.298, 5.814, 9.834], [-15.919, 5.805, 9.98], [-8.068, 5.652, 10.03], [-3.938, 5.627, 10.013], [-19.931, 5.69, 10.055], [-6.047, 1.34, 9.963], [-10.121, 1.335, 10.0], [-1.916, 1.399, 9.958], [-17.953, 1.477, 10.141], [-14.087, 1.743, 10.148], [-3.958, 3.954, 11.864], [-12.943, 4.874, 12.059], [-5.975, 2.416, 12.108], [-1.798, 2.635, 12.08], [-10.44, 2.1, 12.278], [-0.334, 4.738, 12.297], [-15.439, 4.947, 12.376], [-17.606, 2.108, 12.535], [-7.764, 4.988, 12.527], [-11.986, 3.467, 13.656], [-12.004, 0.677, 13.661], [-1.739, 0.729, 13.664], [-19.099, 3.52, 13.952], [-9.193, 3.554, 13.926], [-19.073, 0.654, 13.988], [-9.195, 0.698, 13.97], [-14.028, 2.084, 14.083], [-3.975, 2.229, 14.136], [-6.421, 0.837, 14.116], [-3.998, 5.012, 14.082], [-16.227, 3.499, 14.167], [-16.243, 0.69, 14.2], [-6.474, 3.657, 14.277], [-0.654, 2.153, 15.672], [-10.803, 2.114, 15.717], [-10.783, 4.945, 15.72], [-0.713, 4.931, 15.753], [-17.963, 2.12, 16.081], [-18.009, 4.941, 16.093], [-8.027, 5.015, 16.139], [-8.085, 2.155, 16.082], [-13.116, 3.553, 16.202], [-13.116, 0.687, 16.219], [-2.98, 3.558, 16.219], [-2.988, 0.725, 16.209], [-5.357, 2.162, 16.534], [-15.374, 4.952, 16.622], [-5.349, 5.004, 16.49], [-15.368, 2.118, 16.652], [-19.645, 3.508, 17.959], [-9.673, 0.7, 17.953], [-19.642, 0.75, 17.956], [-9.669, 3.583, 17.95], [-16.99, 0.691, 18.38], [-6.97, 3.57, 18.324], [-16.989, 3.533, 18.382], [-6.969, 0.741, 18.324], [-11.984, 4.967, 18.403], [-1.919, 2.129, 18.377], [-12.018, 2.136, 18.316], [-1.9, 4.967, 18.395], [-14.309, 0.673, 18.806], [-4.271, 3.536, 18.724], [-14.308, 3.577, 18.803], [-4.272, 0.756, 18.706], [-18.606, 2.112, 20.158], [-8.607, 4.993, 20.091], [-18.599, 4.947, 20.2], [-8.602, 2.16, 20.122], [-15.922, 4.95, 20.63], [-5.896, 2.147, 20.528], [-10.909, 3.563, 20.575], [-0.86, 0.697, 20.577], [-15.92, 2.116, 20.613], [-5.897, 4.982, 20.516], [-10.909, 0.741, 20.569], [-0.86, 3.528, 20.575], [-13.228, 4.974, 21.012], [-3.182, 2.123, 20.921], [-13.225, 2.142, 21.042], [-3.18, 4.956, 20.964], [-17.536, 0.651, 22.444], [-7.514, 3.57, 22.356], [-17.533, 3.53, 22.442], [-7.513, 0.803, 22.36], [-14.848, 3.532, 22.858], [-4.812, 0.726, 22.721], [-14.849, 0.709, 22.85], [-4.808, 3.551, 22.713], [-9.836, 2.174, 22.769], [-19.867, 4.92, 22.788], [-9.842, 5.008, 22.727], [-19.846, 2.083, 22.784], [-12.161, 3.553, 23.189], [-2.135, 0.613, 23.149], [-12.158, 0.783, 23.172], [-2.125, 3.506, 23.155]]}}], "notes_on_the_results": {"notes": ["in 1 of its 2 cells the two crystals have mixed, so the interface isn't abrupt: the barrier there is that of the mixed layer found, and not of the contact's own crystal and face, and the interface energy includes the heat of that reaction, as far as this thin cell and short search let it go", "the search could add or remove atoms at the chemical potentials given, as if from a reservoir, and the interface energy includes what that gained; had the two crystals been their only source, with pure elements left over, the same cells would give 1.37 J/m², or less if those elements reacted in turn", "the calculated gap is 0.2 to 0.4 eV narrower than the measured one"]}, "run_times": ["structure search with the learned potential PET-MAD, 2 runs (239 to 274 atoms): 1,278 to 1,683 s each on 16 vCPUs (AMD EPYC).", "r²SCAN relaxation in our DFT code, 2 runs (239 to 274 atoms): 352 to 519 s each on 60 vCPUs (AMD EPYC).", "r²SCAN single point in our DFT code (274 atoms): 5,056 s on 60 vCPUs (AMD EPYC).", "r²SCAN single point in our DFT code (239 atoms): 458 s on 60 vCPUs (AMD EPYC)."]}